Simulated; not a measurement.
{"material": "amorphous SiO₂/largely crystalline HfO₂ with an oxide layer of 50% Na and 50% Ti", "family": "dipole layers between amorphous silica and largely crystalline hafnia", "design": {"dopant": "Ti", "codopant": "Na", "share": 50}, "added_cations_1e14_per_cm2": {"Na": 3.63, "Ti": 3.63}, "method": "Learned potentials made this structure. NEP89 quenched the two films, and PET-MAD relaxed them, and then, with every mass set to 25 u, melted the middle of the stack at 5000 K, held it at 3200 K for 4.5 ps, cooled it to 1400 K in 9 ps and then to 100 K, and relaxed it. r²SCAN at 500 eV (PAW, Γ point, dipole correction) then relaxed it for up to 12 steps, towards 0.12 eV/Å. Atoms tagged 0 stayed where the potentials put them, and those tagged 2 moved as one body. The undoped stacks' and crystalline oxides' values were calculated beforehand in the DFT code, with the same PAW files. A threshold shift is the vacuum step of a blank, which is the same stack with a layer of HfO₂, less this stack's.", "check_against_measurements": "This method missed its check: for six elements, differences between mean shifts were 0.32 V off, where 0.25 was allowed and predicting no change gives 0.44. That supports a large change's direction, and not its size. The other quantities are unchecked. No measured shift was compared for Na. Measured with Ti alone, in other stacks: about +0.25 V for 1 nm of its oxide (Maeng et al., Applied Physics Letters 96, 082905, 2010).", "limits": "There is no silicon channel, gate metal or fixed charge, and the layer was put at the interface by hand. The potentials have no explicit long-range electrostatics. PET-MAD's energies favour large dipoles more than r²SCAN's do, so it probably exaggerates differences between layers. The slab's free faces can set its gap. The melt's height is fixed by an assumed volume for each oxide, which the added thickness mostly repeats.", "note": "This is one small glass. Its step scatters from glass to glass by 0.6 to 1.2 V, depending on the layer, so only the mean of many is a prediction. A state's shares are as the DFT code divides it among the atoms, and another division would give other shares.", "zero_of_the_shifts": "The blank only adds HfO₂ to HfO₂, which should shift nothing, yet its vacuum step lies 0.26 ± 0.05 V from that of the stack with no layer, for an unknown cause. So the zero of these shifts is unsure by about that much, and those from the blank were mostly more negative than the measured ones.", "threshold_shift_of_all_cells_V": {"mean": -0.97, "standard_error": 0.075, "cells": 127, "mean_from_the_stack_with_no_layer": -0.704}, "r2SCAN": {"vacuum_step_hafnia_less_silica_eV": -0.979, "slab_gap_eV": 3.138, "highest_filled_state_shares": {"O": 0.94, "Si": 0.0, "Hf": 0.03, "Na": 0.01, "Ti": 0.01}, "lowest_empty_state_shares": {"O": 0.21, "Si": 0.03, "Hf": 0.0, "Na": 0.0, "Ti": 0.76}, "threshold_shift_V": 0.094, "largest_force_left_eV_per_angstrom": 0.073, "dopants": {"Na": {"effective_coordination_number": 4.53, "oxygen_bond_angstrom": 2.425, "share_of_its_oxygens_on_Si": 0.18, "share_of_its_oxygens_on_Hf": 0.76}, "Ti": {"effective_coordination_number": 4.33, "oxygen_bond_angstrom": 1.846, "share_of_its_oxygens_on_Si": 0.5, "share_of_its_oxygens_on_Hf": 0.38}}, "Si_O_Si_bridges": 43, "oxygens_on_one_Si": 10, "O_O_bonds": 0}, "structure_from_the_learned_potentials": {"cell_angstrom": [10.5, 10.5, 28.0], "elements": "O Si O O O O Si O O O Si O O Si O O Si Si Si O O Si O O O Si Si O Si O O O Si O O Si Si O O Si O Si O Si O O O O Si Si O O Si O O Si O O Si O O O O O O O Si O O O Si O O O Hf O O O O O Hf O O Hf O O Hf O O O Hf O O O Hf O O O Hf O Hf O O O O O O O O O O O Hf O O Hf Hf Hf O O Hf O O Hf Hf Hf Hf Hf Hf Hf O O O Hf Hf Hf O O O O O O Hf O O Na Ti O O Na Ti O O O Na O O O Na Ti O Ti", "tags": "010010001011001101110100101100110100100110001000000100100001011101101111112212221112112212212112212111222112122222112122222121222111111121111212111111111111111111", "positions_angstrom": [[7.891, 5.193, 6.161], [9.39, 2.014, 10.163], [6.822, 0.282, 7.891], [1.609, 0.13, 7.842], [1.819, 1.668, 10.12], [0.536, 1.276, 5.72], [8.693, 3.921, 6.826], [8.406, 7.182, 7.863], [1.259, 2.197, 12.68], [0.491, 7.145, 7.755], [10.233, 4.648, 9.298], [7.869, 1.934, 9.674], [2.058, 3.404, 5.212], [9.74, 7.282, 8.801], [9.776, 6.076, 9.895], [6.902, 8.826, 9.848], [4.563, 2.6, 8.1], [10.375, 1.322, 12.916], [2.292, 7.696, 11.357], [2.997, 9.141, 11.231], [5.439, 8.671, 7.594], [10.327, 8.809, 12.985], [3.94, 5.146, 5.073], [1.858, 6.798, 5.482], [1.296, 4.953, 8.8], [4.308, 0.776, 5.771], [6.523, 5.212, 12.31], [0.372, 10.322, 13.164], [6.03, 9.64, 8.745], [7.02, 7.79, 5.688], [3.626, 1.075, 11.855], [3.074, 3.634, 11.676], [7.302, 1.797, 8.157], [9.508, 8.499, 9.799], [4.41, 7.724, 5.327], [0.564, 7.515, 6.159], [4.247, 10.154, 11.313], [9.622, 7.086, 5.531], [4.414, 2.258, 5.023], [4.244, 4.045, 10.59], [8.792, 8.775, 12.401], [1.221, 1.483, 8.644], [6.127, 2.892, 8.198], [3.434, 6.524, 5.809], [5.705, 4.266, 11.225], [3.928, 3.719, 7.145], [5.436, 10.142, 5.414], [4.317, 1.161, 7.363], [8.194, 6.815, 6.282], [3.628, 3.622, 5.556], [8.135, 2.38, 6.873], [3.134, 6.648, 12.254], [0.884, 2.815, 6.141], [3.536, 6.479, 7.418], [10.133, 1.336, 8.896], [1.424, 10.497, 6.22], [8.848, 4.271, 8.386], [2.868, 0.084, 5.483], [5.616, 8.594, 5.978], [10.126, 3.473, 10.402], [0.703, 9.109, 5.901], [7.246, 6.475, 11.546], [3.834, 5.274, 9.653], [4.92, 10.282, 9.812], [10.112, 3.799, 6.052], [4.114, 2.723, 9.629], [2.651, 5.989, 8.812], [1.507, 2.741, 7.657], [2.17, 7.192, 9.802], [10.187, 8.283, 14.501], [2.448, 2.12, 11.546], [9.502, 1.261, 11.557], [3.661, 10.298, 15.311], [5.024, 9.026, 17.664], [10.179, 0.63, 21.448], [8.432, 10.014, 21.161], [8.346, 5.439, 17.699], [6.68, 9.692, 22.973], [8.43, 7.29, 20.969], [8.427, 2.041, 20.962], [10.372, 4.986, 17.423], [5.416, 5.614, 13.405], [1.583, 0.909, 17.259], [4.929, 8.545, 22.55], [6.592, 6.378, 19.292], [9.945, 4.476, 15.475], [1.428, 8.546, 22.554], [1.428, 4.768, 21.164], [4.572, 3.694, 17.872], [4.928, 10.015, 21.158], [8.428, 3.292, 22.548], [8.203, 1.016, 17.11], [8.43, 4.766, 21.161], [6.835, 3.28, 18.951], [8.669, 7.28, 18.73], [3.18, 1.999, 22.917], [3.184, 7.25, 22.926], [6.888, 3.749, 15.979], [6.679, 5.879, 21.452], [3.206, 1.142, 19.244], [8.411, 3.545, 14.726], [10.15, 0.9, 19.353], [4.927, 4.767, 21.162], [6.676, 7.251, 22.921], [6.678, 2.0, 22.915], [6.496, 9.766, 15.232], [10.359, 5.994, 19.306], [4.925, 7.292, 20.966], [3.01, 8.775, 19.015], [4.927, 2.041, 20.961], [10.175, 1.998, 22.92], [1.428, 10.016, 21.161], [3.178, 0.63, 21.446], [1.426, 7.294, 20.971], [9.884, 7.058, 16.815], [8.44, 1.955, 18.826], [8.43, 8.544, 22.552], [3.242, 5.046, 17.184], [3.178, 9.692, 22.974], [1.425, 2.043, 20.964], [4.927, 3.292, 22.547], [10.18, 9.691, 22.977], [10.176, 7.249, 22.93], [1.372, 7.613, 18.839], [10.178, 5.882, 21.455], [1.248, 2.08, 18.754], [1.427, 3.294, 22.55], [6.681, 0.628, 21.446], [3.178, 5.882, 21.454], [6.645, 10.212, 17.183], [4.983, 6.198, 17.259], [3.2, 6.14, 19.246], [6.647, 0.701, 19.28], [6.479, 4.806, 17.687], [4.757, 7.462, 18.868], [5.067, 2.058, 18.888], [6.678, 4.44, 22.975], [7.729, 8.623, 17.643], [10.194, 8.581, 19.06], [1.742, 3.788, 17.769], [9.897, 3.22, 18.339], [10.178, 4.439, 22.977], [3.187, 10.17, 17.354], [3.177, 4.44, 22.977], [1.665, 8.776, 16.826], [1.324, 4.311, 14.032], [3.741, 6.246, 13.99], [1.596, 6.247, 17.204], [3.471, 4.708, 15.232], [4.743, 2.65, 15.476], [4.912, 9.433, 14.392], [1.873, 6.596, 14.578], [5.185, 9.708, 12.557], [4.433, 7.716, 14.712], [8.087, 7.934, 15.314], [9.481, 1.988, 14.068], [4.954, 1.041, 17.188], [0.826, 7.945, 12.045], [10.132, 10.093, 17.289], [0.877, 7.517, 15.742], [7.698, 4.368, 13.093], [8.075, 8.012, 10.924]]}, "structure_after_r2SCAN": {"cell_angstrom": [10.5, 10.5, 28.0], "elements": "O Si O O O O Si O O O Si O O Si O O Si Si Si O O Si O O O Si Si O Si O O O Si O O Si Si O O Si O Si O Si O O O O Si Si O O Si O O Si O O Si O O O O O O O Si O O O Si O O O Hf O O O O O Hf O O Hf O O Hf O O O Hf O O O Hf O O O Hf O Hf O O O O O O O O O O O Hf O O Hf Hf Hf O O Hf O O Hf Hf Hf Hf Hf Hf Hf O O O Hf Hf Hf O O O O O O Hf O O Na Ti O O Na Ti O O O Na O O O Na Ti O Ti", "tags": "010010001011001101110100101100110100100110001000000100100001011101101111112212221112112212212112212111222112122222112122222121222111111121111212111111111111111111", "positions_angstrom": [[7.891, 5.193, 6.161], [9.397, 2.023, 10.15], [6.822, 0.282, 7.891], [1.609, 0.13, 7.842], [1.854, 1.654, 10.104], [0.536, 1.276, 5.72], [8.693, 3.921, 6.826], [8.406, 7.182, 7.863], [1.335, 2.181, 12.621], [0.491, 7.145, 7.755], [10.248, 4.651, 9.285], [7.875, 1.942, 9.67], [2.058, 3.404, 5.212], [9.74, 7.282, 8.801], [9.811, 6.078, 9.885], [6.914, 8.848, 9.837], [4.563, 2.6, 8.1], [10.487, 1.254, 12.831], [2.415, 7.671, 11.291], [3.041, 9.151, 11.211], [5.439, 8.671, 7.594], [10.478, 8.757, 12.886], [3.94, 5.146, 5.073], [1.858, 6.798, 5.482], [1.313, 4.951, 8.779], [4.308, 0.776, 5.771], [6.697, 5.148, 12.174], [0.558, 10.265, 12.945], [6.03, 9.64, 8.745], [7.02, 7.79, 5.688], [3.712, 1.063, 11.836], [3.164, 3.621, 11.678], [7.302, 1.797, 8.157], [9.52, 8.514, 9.783], [4.41, 7.724, 5.327], [0.564, 7.515, 6.159], [4.3, 10.146, 11.264], [9.622, 7.086, 5.531], [4.414, 2.258, 5.023], [4.309, 4.038, 10.563], [8.91, 8.709, 12.402], [1.221, 1.483, 8.644], [6.127, 2.892, 8.198], [3.434, 6.524, 5.809], [5.803, 4.238, 11.119], [3.928, 3.719, 7.145], [5.436, 10.142, 5.414], [4.317, 1.161, 7.363], [8.194, 6.815, 6.282], [3.628, 3.622, 5.556], [8.135, 2.38, 6.873], [3.366, 6.647, 12.095], [0.884, 2.815, 6.141], [3.536, 6.479, 7.418], [10.136, 1.342, 8.883], [1.424, 10.497, 6.22], [8.848, 4.271, 8.386], [2.868, 0.084, 5.483], [5.616, 8.594, 5.978], [10.148, 3.472, 10.381], [0.703, 9.109, 5.901], [7.358, 6.443, 11.415], [3.865, 5.237, 9.611], [4.91, 10.306, 9.753], [10.112, 3.799, 6.052], [4.129, 2.703, 9.63], [2.676, 5.964, 8.792], [1.507, 2.741, 7.657], [2.24, 7.199, 9.742], [10.424, 8.307, 14.427], [2.535, 2.104, 11.504], [9.535, 1.247, 11.524], [3.958, 10.273, 15.113], [5.367, 8.984, 17.448], [10.544, 0.555, 21.191], [8.797, 9.939, 20.904], [8.689, 5.36, 17.459], [7.045, 9.617, 22.715], [8.796, 7.216, 20.712], [8.792, 1.966, 20.704], [10.714, 4.906, 17.182], [5.656, 5.574, 13.31], [1.93, 0.868, 16.998], [5.294, 8.47, 22.293], [6.945, 6.303, 19.05], [10.24, 4.445, 15.219], [1.793, 8.472, 22.296], [1.793, 4.693, 20.906], [4.924, 3.626, 17.64], [5.294, 9.94, 20.901], [8.793, 3.217, 22.29], [8.549, 0.936, 16.852], [8.795, 4.691, 20.904], [7.198, 3.198, 18.694], [9.013, 7.212, 18.486], [3.545, 1.924, 22.66], [3.549, 7.176, 22.669], [7.187, 3.708, 15.75], [7.044, 5.804, 21.195], [3.567, 1.048, 18.978], [8.684, 3.524, 14.512], [10.505, 0.822, 19.094], [5.292, 4.692, 20.905], [7.041, 7.176, 22.663], [7.043, 1.925, 22.658], [6.792, 9.644, 14.993], [10.716, 5.912, 19.054], [5.29, 7.217, 20.709], [3.358, 8.693, 18.783], [5.292, 1.966, 20.704], [10.54, 1.923, 22.663], [1.793, 9.941, 20.903], [3.544, 0.555, 21.189], [1.791, 7.219, 20.714], [10.217, 6.99, 16.627], [8.797, 1.863, 18.568], [8.795, 8.469, 22.295], [3.576, 4.985, 17.011], [3.543, 9.618, 22.716], [1.79, 1.968, 20.706], [5.292, 3.217, 22.29], [10.546, 9.616, 22.719], [10.541, 7.174, 22.672], [1.708, 7.543, 18.605], [10.543, 5.807, 21.198], [1.587, 2.006, 18.505], [1.792, 3.219, 22.292], [7.046, 0.554, 21.188], [3.543, 5.807, 21.197], [6.992, 10.149, 16.922], [5.326, 6.143, 17.024], [3.555, 6.065, 18.998], [7.006, 0.619, 19.023], [6.819, 4.748, 17.477], [5.112, 7.404, 18.618], [5.437, 1.986, 18.631], [7.043, 4.365, 22.718], [8.053, 8.547, 17.413], [10.539, 8.513, 18.83], [2.079, 3.739, 17.582], [10.238, 3.122, 18.046], [10.543, 4.364, 22.72], [3.526, 10.123, 17.162], [3.542, 4.365, 22.72], [2.002, 8.726, 16.615], [1.631, 4.244, 13.852], [3.957, 6.208, 13.841], [1.932, 6.188, 16.953], [3.717, 4.674, 15.05], [5.047, 2.642, 15.232], [5.166, 9.351, 14.228], [2.084, 6.535, 14.332], [5.349, 9.653, 12.389], [4.618, 7.661, 14.616], [8.35, 7.796, 15.148], [9.612, 1.836, 14.035], [5.328, 0.991, 16.928], [0.933, 7.835, 11.963], [10.468, 10.022, 17.008], [1.188, 7.477, 15.554], [7.911, 4.282, 12.858], [8.102, 8.043, 10.918]]}, "run_times": ["melt and quench of 2 cells with the learned potential PET-MAD, 64 runs (162 atoms): 1,758 to 5,861 s each on 4 vCPUs (AMD EPYC, Intel Xeon).", "r²SCAN relaxation, 127 runs (162 atoms): 90 to 885 s each on 16 vCPUs (AMD EPYC, Intel Xeon).", "HSE06 single point, 4 runs (162 atoms): 445 to 780 s each on 16 vCPUs (AMD EPYC, Intel Xeon)."]}